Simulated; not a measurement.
{"material": "NiAl(110) on CaZrO₃(001) (orthorhombic perovskite structure)", "family": "metal films on oxides and halides", "design": {"metal": "NiAl(110)", "substrate": "CaZrO3(001)"}, "interface": "NiAl(110) on CaZrO₃(001) (orthorhombic perovskite structure)", "metal_structure": "caesium chloride", "model": "A clean film on a clean face, at 0 K. It is strained to a common cell with at least six of its atoms to a layer, and never to a smaller one or a multiple of that, even where the two lattices match, so it usually meets the face at many different sites. The work of adhesion is the work to part them, or twice the metal's surface energy if that is less. The contact angle follows from it by the Young–Dupré equation.", "method": "r²SCAN+rVV10 with PAW at 450 eV, in the DFT code. The learned potential PET-MAD searched for the face's reconstruction and the film's placing, and DFT relaxed the lowest that it found, with the ceramic's lower half held and the film's outer layers rigid. There is no dipole correction. Each material's crystal and surface energy, and an insulator's band edges, were calculated once beforehand, and aren't among this design's timed runs.", "check_against_measurements": {"summary": "The work of adhesion was compared with published wetting, mostly read at second hand (Harding 1970, Ogino 1973, Li 1992, Gladkikh 2015, and others). Nearly all is of liquid drops, whose works were divided by 0.78, the median ratio of the liquids' measured tensions to the calculated surface energies. On 46 pairs, changes were 0.73 J/m² off, against 0.84 for predicting none, but changes of substrate alone were no better than predicting none, and Fe, Co and Ni on silica came out about 1 J/m² too low. So the least change is supported only for a change of metal. A single contact angle, fitted to all pairs, does better, at 0.60. Pairs that reacted in the laboratory were left out, though some are allowed here, such as Ti on MgO. The angle was not scored, and the height and the barrier are unchecked. Three pairs that were found later, on Y₂O₃ and BaTiO₃, were missed by 0.4 to 0.6 J/m², and leave those figures nearly as they are. Only 16 of the listed crystals were compared, so the rest are unchecked, as are films of Sb, Bi and compounds.", "properties": {"work of adhesion": {"bar": "missed, with an error in a change of 0.73 J/m² where at most 0.45 was allowed, and 73% of signs right where 80% were needed", "least_change_taken_as_resolved": "0.8 J/m²"}}, "failed": {"a work of adhesion's change between two substrates": "an error in a change of 0.68 J/m², against a bar of 0.45 and 0.60 for predicting no change"}}, "warnings": ["The film is perfectly ordered, and none of its elements is let gather at a face. Its contact angle is only formal."], "work_of_adhesion_J_per_m2": 1.4, "work_to_part_J_per_m2": 1.4, "work_to_part_before_sides_relax_J_per_m2": 1.81, "work_to_part_by_PET_MAD_J_per_m2": 0.99, "given_back_as_sides_relax_J_per_m2": {"film": 0.13, "ceramic": 0.28}, "contact_angle_degrees": 107, "metal_surface_energy_J_per_m2": 2.0, "ceramic_surface_energy_mean_of_both_faces_J_per_m2": 1.5, "first_layer_above_highest_ceramic_atom_angstrom": 2.15, "first_layer_to_nearest_ceramic_atom": {"Al–O": {"least_angstrom": 1.83, "mean_angstrom": 2.67, "film_atoms": 4, "film_atoms_near_the_least": 2, "near_means_within_angstrom": 0.35}, "Al–Ca": {"least_angstrom": 3.37, "mean_angstrom": 3.53, "film_atoms": 4, "film_atoms_near_the_least": 4, "near_means_within_angstrom": 0.35}, "Al–Zr": {"least_angstrom": 3.33, "mean_angstrom": 3.39, "film_atoms": 4, "film_atoms_near_the_least": 4, "near_means_within_angstrom": 0.35}, "Ni–O": {"least_angstrom": 2.94, "mean_angstrom": 3.26, "film_atoms": 4, "film_atoms_near_the_least": 1, "near_means_within_angstrom": 0.35}, "Ni–Ca": {"least_angstrom": 2.89, "mean_angstrom": 3.54, "film_atoms": 4, "film_atoms_near_the_least": 2, "near_means_within_angstrom": 0.35}, "Ni–Zr": {"least_angstrom": 3.84, "mean_angstrom": 4.3, "film_atoms": 4, "film_atoms_near_the_least": 2, "near_means_within_angstrom": 0.35}}, "in_the_top_angstrom_of_a_cell_of_the_bare_face": "4 O, 2 Ca and 2 Zr", "area_angstrom2": 46.0, "film_principal_strains": [0.0072, -0.0112], "angle_as_laid_between_film_shortest_in_plane_bond_and_face_shortest_repeat_degrees": 54.2, "k_mesh": [5, 3, 1], "electron_barrier_with_HSE06_edges_eV": 1.67, "ceramic_HSE06_gap_on_its_mesh_eV": 5.66, "barrier_range_over_the_middle_atoms_eV": 0.47, "barrier_definition": "The bulk's HSE06 conduction edge, lined up on the electrostatic potential at the slab's middle atoms, less the slab's r²SCAN+rVV10 Fermi level. The range is the span of those atoms' line-ups. That span is between single sites of a thin, relaxed slab, and isn't the mean's error. In 173 test designs the innermost atoms alone moved the mean by at most about 0.25 eV.", "bulk_HSE06_and_r2SCAN_edges_seconds_on_16_CPUs": 69, "crystals": ["CaZrO₃ is indexed in Pnma, with a = 5.755 Å, b = 7.991 Å, c = 5.565 Å, as DFT relaxed it. It started from the Crystallography Open Database's entry 1532747, which PET-MAD relaxed first.", "NiAl is indexed in Pm-3m, with a = 2.857 Å, as DFT relaxed it. It started from the Crystallography Open Database's entry 9008802, which PET-MAD relaxed first."], "structure_relaxed_by_PET_MAD": {"cell_angstrom": [[5.755, 0.0, 0.0], [0.0, 7.991, 0.0], [0.0, 0.0, 29.323]], "elements": ["O", "O", "O", "Ca", "Zr", "Zr", "Ca", "O", "O", "O", "O", "O", "O", "Ca", "Zr", "Zr", "Ca", "O", "O", "O", "O", "O", "O", "Ca", "Zr", "Zr", "Ca", "O", "O", "O", "O", "O", "O", "Ca", "Zr", "Zr", "Ca", "O", "O", "O", "Al", "Al", "Al", "Al", "Ni", "Ni", "Ni", "Ni", "Al", "Al", "Al", "Al", "Ni", "Ni", "Ni", "Ni", "Al", "Al", "Al", "Al", "Ni", "Ni", "Ni", "Ni", "Al", "Al", "Al", "Al", "Ni", "Ni", "Ni", "Ni"], "positions_angstrom": [[4.909, 3.932, 5.5], [4.909, 0.064, 5.5], [2.657, 5.993, 5.687], [0.242, 1.998, 6.229], [3.162, 7.918, 6.335], [3.162, 4.067, 6.335], [0.3, 5.993, 6.01], [2.628, 1.997, 6.313], [1.221, 4.354, 7.431], [1.222, 7.632, 7.431], [3.927, 4.357, 8.133], [3.927, 7.628, 8.133], [5.479, 1.998, 8.465], [2.573, 5.993, 9.084], [0.063, 0.003, 9.065], [0.062, 3.992, 9.065], [3.201, 1.997, 9.221], [0.223, 5.993, 9.666], [1.729, 3.535, 10.206], [1.729, 0.461, 10.206], [4.589, 3.531, 10.813], [4.586, 0.468, 10.811], [3.111, 5.992, 11.369], [0.296, 1.997, 11.824], [2.918, 0.02, 11.931], [2.918, 3.972, 11.933], [5.464, 5.986, 11.887], [2.6, 1.997, 12.542], [1.009, 4.332, 12.85], [1.005, 7.654, 12.844], [3.981, 4.308, 13.671], [3.976, 7.678, 13.675], [5.516, 1.996, 14.254], [3.125, 5.988, 15.086], [0.141, 7.955, 14.589], [0.142, 4.025, 14.594], [3.158, 1.991, 14.821], [5.645, 5.992, 15.057], [1.898, 3.872, 15.605], [1.895, 0.111, 15.606], [4.626, 7.975, 17.763], [4.627, 11.984, 17.762], [7.569, 8.019, 17.433], [7.569, 11.942, 17.432], [6.018, 9.978, 17.866], [6.083, 5.983, 17.84], [3.262, 9.98, 17.948], [3.202, 5.985, 17.96], [4.658, 9.978, 19.839], [4.668, 5.982, 19.815], [7.51, 9.978, 19.769], [7.496, 5.983, 19.791], [6.107, 7.984, 19.774], [6.107, 11.972, 19.774], [3.189, 7.978, 19.798], [3.189, 11.979, 19.798], [4.646, 7.98, 21.802], [4.646, 11.976, 21.802], [7.524, 7.98, 21.802], [7.524, 11.976, 21.802], [6.085, 9.978, 21.802], [6.085, 5.982, 21.802], [3.208, 9.978, 21.802], [3.208, 5.982, 21.802], [4.646, 9.978, 23.823], [4.646, 5.982, 23.823], [7.524, 9.978, 23.823], [7.524, 5.982, 23.823], [6.085, 7.98, 23.823], [6.085, 11.976, 23.823], [3.208, 7.98, 23.823], [3.208, 11.976, 23.823]]}, "structure_relaxed_by_DFT": {"cell_angstrom": [[5.755, 0.0, 0.0], [0.0, 7.991, 0.0], [0.0, 0.0, 29.323]], "elements": ["O", "O", "O", "Ca", "Zr", "Zr", "Ca", "O", "O", "O", "O", "O", "O", "Ca", "Zr", "Zr", "Ca", "O", "O", "O", "O", "O", "O", "Ca", "Zr", "Zr", "Ca", "O", "O", "O", "O", "O", "O", "Ca", "Zr", "Zr", "Ca", "O", "O", "O", "Al", "Al", "Al", "Al", "Ni", "Ni", "Ni", "Ni", "Al", "Al", "Al", "Al", "Ni", "Ni", "Ni", "Ni", "Al", "Al", "Al", "Al", "Ni", "Ni", "Ni", "Ni", "Al", "Al", "Al", "Al", "Ni", "Ni", "Ni", "Ni"], "positions_angstrom": [[4.909, 3.932, 5.5], [4.909, 0.064, 5.5], [2.657, 5.993, 5.687], [0.242, 1.998, 6.229], [3.162, 7.918, 6.335], [3.162, 4.067, 6.335], [0.3, 5.993, 6.01], [2.628, 1.997, 6.313], [1.221, 4.354, 7.431], [1.222, 7.632, 7.431], [3.927, 4.357, 8.133], [3.927, 7.628, 8.133], [5.479, 1.998, 8.465], [2.573, 5.993, 9.084], [0.063, 0.003, 9.065], [0.062, 3.992, 9.065], [3.201, 1.997, 9.221], [0.223, 5.993, 9.666], [1.729, 3.535, 10.206], [1.729, 0.461, 10.206], [4.588, 3.529, 10.797], [4.587, 0.463, 10.796], [3.114, 5.99, 11.371], [0.297, 1.995, 11.818], [2.912, 0.019, 11.928], [2.912, 3.97, 11.928], [5.459, 5.989, 11.89], [2.594, 1.994, 12.522], [1.0, 4.318, 12.821], [1.002, 7.66, 12.821], [3.943, 4.271, 13.682], [3.944, 7.704, 13.68], [5.515, 1.992, 14.228], [3.112, 5.988, 15.068], [0.139, 7.956, 14.564], [0.139, 4.02, 14.564], [3.143, 1.993, 14.792], [5.606, 5.988, 14.963], [1.874, 3.874, 15.608], [1.875, 0.109, 15.607], [4.64, 7.963, 17.769], [4.64, 11.996, 17.769], [7.582, 8.015, 17.437], [7.583, 11.945, 17.437], [6.016, 9.98, 17.863], [6.104, 5.984, 17.862], [3.289, 9.98, 17.941], [3.214, 5.984, 17.959], [4.672, 9.979, 19.831], [4.68, 5.984, 19.807], [7.524, 9.979, 19.732], [7.513, 5.984, 19.776], [6.12, 7.986, 19.768], [6.12, 11.972, 19.768], [3.201, 7.981, 19.797], [3.201, 11.978, 19.796], [4.658, 7.981, 21.783], [4.658, 11.977, 21.783], [7.535, 7.981, 21.783], [7.535, 11.977, 21.783], [6.097, 9.979, 21.783], [6.097, 5.984, 21.783], [3.219, 9.979, 21.783], [3.219, 5.984, 21.783], [4.658, 9.979, 23.803], [4.658, 5.984, 23.803], [7.535, 9.979, 23.803], [7.535, 5.984, 23.803], [6.097, 7.981, 23.803], [6.097, 11.977, 23.803], [3.219, 7.981, 23.803], [3.219, 11.977, 23.803]]}, "run_times": ["search of a film's placings with PET-MAD (72 atoms): 46 s on 16 vCPUs (AMD EPYC).", "r²SCAN+rVV10 relaxation of a slab, 5 runs (32 to 72 atoms): 36 to 251 s each on 16 vCPUs (AMD EPYC, Intel Xeon).", "r²SCAN+rVV10 levels of a slab (72 atoms): 51 s on 16 vCPUs (Intel Xeon)."]}